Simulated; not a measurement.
{"formula": "Y4SnC2S", "space_group": "P-6m2", "property": "Bader charges", "method": {"name": "r²SCAN, with Bader's analysis of the density", "program": "our DFT code", "known_error": "In our tests on over 100 crystals, our DFT code's and VASP's mean charges of an element differed by 0.01 e in the median, and by about 0.3 e at most, in perchlorates, where our DFT code's match a calculation with all the electrons."}, "notes": ["Sites are numbered by element in the order of the structure's list, and are given only where an element's atoms differ by 0.05 e or more.", "A Bader charge is not an oxidation state: in a salt it's usually smaller, and in an alloy it also counts how the atoms share the space.", "Our own script averages the atoms' charges, and gives any maximum of the density on a bond between two like atoms of a non-metal or metalloid to those atoms.", "Electrons between the atoms, as in an electride, count as an atom's unless the density has a maximum there.", "The values leave out spin–orbit coupling."], "structure": {"cell": {"a": 3.675, "c": 14.311}, "sites": [["Y", "2g", 0, 0, 0.3681], ["Y", "2h", "1/3", "2/3", 0.1809], ["Sn", "1a", 0, 0, 0], ["C", "2i", "2/3", "1/3", 0.2732], ["S", "1d", "1/3", "2/3", 0.5]], "relaxed_in": "r²SCAN", "starting_structure": "a calculated one from the Open Quantum Materials Database"}, "values": {"mean_charges_e": {"Y": 1.8, "Sn": -1.15, "C": -2.3, "S": -1.46}, "charges_of_unlike_sites_e": {"Y1": 1.87, "Y2": 1.74}, "mean_basin_volumes_Å3": {"Y": 15.1, "Sn": 38.8, "C": 20.8, "S": 26.7}}, "ground_state": {"method": "r²SCAN", "program": "our DFT code", "energy_above_hull_meV_per_atom": 54, "magnetic_order": "none"}, "run_times": {"this_property": ["Our DFT code, r²SCAN single point with Bader charges (8 atoms, 784 k-points): 34 s on 4 vCPUs (Intel Xeon)."]}}